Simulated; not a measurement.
{"formula": "CaVO2", "space_group": "R-3m", "property": "lattice thermal conductivity", "of": {"temperature_K": 600}, "method": {"name": "the phonons' Boltzmann equation with three-phonon, four-phonon and isotope scattering but none by spins, and wave-like tunnelling between branches, on forces from r²SCAN+U", "program": "The DFT code, phono3py 4.13 and FourPhonon 1.3, with our own scripts for the force constants", "known_error": "In our test of r²SCAN near 300 K on 44 crystals that are bonded in three dimensions, it lay typically 13% above single crystals' measured values and 50% above polycrystals', and one in ten was off by a factor of 2. None of those was a metal or a magnet, or held hydrogen."}, "notes": ["The crystal is taken as perfectly ordered, and any mixing of its elements on one kind of site, as in a solid solution, would usually lower the conductivity, and greatly if their masses differ widely.", "The conductivity is a mean over directions, for the perfect lattice as it is at 0 K, whether or not that survives to this temperature.", "The force constants were fitted to the forces in 40 randomly displaced supercells, with Born charges found by perturbation theory with PBEsol+U, on the crystal as relaxed in that, with a U of 2.4 eV on V.", "The strongest bonds set the cubic forces' share, which says little of a loosely held atom.", "The carriers' medians are weighted by the heat that each mode carries, and that of the free path needn't be the product of the other two. These medians follow whichever modes still carry the heat, so more scattering can raise them.", "Branches are counted from the lowest at each wavevector.", "The phonons' mesh has 3,249 wavevectors, and a listed mode's share of the heat is that of all its equivalent wavevectors together. The modes nearest Γ also stand for the longer waves that the mesh misses, so their shares, and those of the lowest frequencies, depend on the mesh.", "Tunnelling between branches is in the conductivity, and is left out of the shares of the heat and of the medians.", "The grains' walls are taken to scatter every phonon. The values by axis within one grain have the bulk crystal's tunnelling.", "The heat capacity and the diffusivity too are the vibrations' alone.", "Wavevectors q are in the reciprocal axes of the conventional cell.", "The remaining notes are on the crystal's structure and ground state.", "In our tests on oxides, the gap in r²SCAN with a U missed measured ones by 0.5 eV on average, and was about as often too wide as too narrow.", "r²SCAN+U can choose the wrong magnetic order, or give one to a crystal that really has none."], "caution": "The crystal's structure or ground state is in some doubt; see the notes after the results.", "structure": {"cell": {"a": 3.229, "c": 15.419}, "sites": [["Ca", "3a", 0, 0, 0], ["V", "3b", 0, 0, 0.5], ["O", "6c", 0, 0, 0.2422]], "relaxed_in": "r²SCAN+U (U = 1 eV on V)", "starting_structure": "a calculated one from the Open Quantum Materials Database"}, "values": {"conductivity_W_per_m_K": 14, "conductivity_by_axis_W_per_m_K": {"a": 14, "b": 14, "c": 12}, "isotopically_pure_conductivity_W_per_m_K": 14, "conductivity_in_100_nm_grains_W_per_m_K": 10, "conductivity_by_axis_within_one_100_nm_grain_W_per_m_K": {"a": 11, "b": 11, "c": 8.1}, "frequency_below_which_heat_is_carried_in_100_nm_grains_cm-1": {"50%": 162, "90%": 291}, "percent_of_heat_by_the_lowest_three_branches_in_100_nm_grains": 72, "lattice_thermal_diffusivity_mm2_per_s": 4.1, "isochoric_heat_capacity_MJ_per_m3_K": 3.37, "heat_carriers": {"median_free_path_nm": 19, "median_speed_km_per_s": 4.0, "median_lifetime_ps": 4.4, "percent_of_heat_capacity_that_carries_half_the_heat": 2.2}, "frequency_below_which_heat_is_carried_cm-1": {"50%": 137, "90%": 274}, "percent_of_heat_by_frequency_cm-1": {"0 to 50": 10, "50 to 100": 25, "100 to 150": 22, "150 to 200": 15, "200 to 250": 13, "250 to 300": 7, "300 to 350": 4, "over 350": 2}, "percent_of_heat_by_branch": {"1": 39, "2": 20, "3": 20, "4": 6, "5": 6, "6": 7, "7 to 12": 2}, "modes_that_carry_the_most_heat": [{"branch": 3, "at": "q = (0, 0, 1/3)", "equivalent_wavevectors": 2, "frequency_cm-1": 55, "speed_km_per_s": 7.5, "lifetime_ps": 62, "percent_of_heat": 3.2}, {"branch": 1, "at": "q = (0, 1/19, 1/3)", "equivalent_wavevectors": 6, "frequency_cm-1": 42, "speed_km_per_s": 4.6, "lifetime_ps": 70, "percent_of_heat": 3.0}, {"branch": 1, "at": "q = (1/19, 1/19, 0)", "equivalent_wavevectors": 6, "frequency_cm-1": 47, "speed_km_per_s": 4.3, "lifetime_ps": 92, "percent_of_heat": 2.8}, {"branch": 3, "at": "q = (1/19, 0, 0)", "equivalent_wavevectors": 6, "frequency_cm-1": 51, "speed_km_per_s": 8.2, "lifetime_ps": 18, "percent_of_heat": 2.5}, {"branch": 2, "at": "q = (1/19, 0, 1/3)", "equivalent_wavevectors": 6, "frequency_cm-1": 45, "speed_km_per_s": 4.6, "lifetime_ps": 41, "percent_of_heat": 1.8}, {"branch": 1, "at": "q = (2/19, 0, 1/3)", "equivalent_wavevectors": 6, "frequency_cm-1": 59, "speed_km_per_s": 4.2, "lifetime_ps": 57, "percent_of_heat": 1.5}, {"branch": 3, "at": "q = (0, 1/19, 1/3)", "equivalent_wavevectors": 6, "frequency_cm-1": 73, "speed_km_per_s": 7.5, "lifetime_ps": 12, "percent_of_heat": 1.4}, {"branch": 1, "at": "q = (1/19, 1/19, 2/3)", "equivalent_wavevectors": 12, "frequency_cm-1": 75, "speed_km_per_s": 4.2, "lifetime_ps": 27, "percent_of_heat": 1.3}], "heat_capacity_weighted_anharmonic_linewidth_percent_of_frequency": 1.8, "cubic_forces_at_classical_thermal_displacements_percent_of_harmonic": 21, "four_phonon_percent_of_heat_carrying_phonons_scattering": 11, "tunnelling_percent_of_conductivity": 2}, "ground_state": {"method": "r²SCAN+U", "program": "dft", "energy_above_hull_meV_per_atom": 26, "magnetic_order": "antiferromagnetic"}, "notes_on_the_results": {"notes": ["The forces are those of the antiferromagnetic state that was calculated, at 0 K. Its spins then have less symmetry than the crystal, so the fit averages the force constants over their domains, and misses the harmonic forces by 5.0%. Heat that the spins carry is left out, and so is their scattering of phonons. That scattering would lower the lattice's part, above all where the spins are disordered. In our test at 300 K, MnF₂, MnO and MnTe, and NiO and Fe₂O₃ with a U, came out at 0.7 to 1.4 times their measured conductivities, but Cr₂O₃ at 3.4 times.", "The conductivity would be 14% higher without four-phonon scattering, and 2% lower in the relaxation-time approximation.", "Our own correction for the longest sound waves, which phono3py's mesh samples poorly, gives 7% of the conductivity.", "By the fitted force constants, the lowest optical mode at Γ is 215 cm⁻¹, moving the atoms mostly perpendicular to c, with 60% of its kinetic energy on Ca and 40% on V; and the lowest mode of the waves that double the cell, at q = (0, 0, 3/2), is 143 cm⁻¹, moving the atoms mostly perpendicular to c, with 80% of its kinetic energy on V and 20% on O.", "A separate calculation of its harmonic spectrum, by frozen waves, found no imaginary mode at its own wavevectors.", "The remaining notes are on the crystal's structure and ground state.", "The lowest calculated mixture of competing phases rests on the fitted energy of V, with which that metal's compounds are usually off by 0.1 eV for each of its atoms, and seldom by over 0.3. Alloys and other metal-rich compounds of V are left out in r²SCAN+U, and one of them might lower the mixture.", "In rougher runs, whose k-points may differ, another magnetic order has nearly the lowest one's energy, and a gap in r²SCAN+U that is about 0.4 eV narrower.", "A non-collinear magnetic order, of which none was calculated, is likely to be lower.", "In its magnetic order, a distortion strains the crystal by up to 0.4% and shifts atoms by up to 0.03 Å, which is averaged out in the structure that is given."]}, "run_times": {"this_property": ["Drawing of randomly displaced supercells: 1 s on 4 vCPUs (AMD EPYC).", "r²SCAN+U single point, 35 runs (spin-polarised): from 21 s (64 atoms, 4 k-points) to 3.7 min (80 atoms, 8 k-points) on 4 vCPUs, summing to 42 min.", "r²SCAN+U single point, 5 runs (80 atoms, spin-polarised): from 4 s to 4 s (both of those: 6 k-points) on one H100 GPU, summing to 18 s.", "r²SCAN+U single point, 4 runs (spin-polarised): from 10 s (48 atoms, 2×2×2 k-mesh) to 18 s (64 atoms, 2×2×2 k-mesh) on 16 vCPUs (AMD EPYC), summing to 56 s.", "PBEsol+U single point (16 atoms, 48 k-points, spin-polarised): 8 s on 4 vCPUs (AMD EPYC).", "PBEsol+U single point (16 atoms, 192 k-points, spin-polarised): 8 s on 16 vCPUs (AMD EPYC).", "PBEsol+U relaxation (16 atoms, 48 k-points, spin-polarised, 6 steps): 5 s on 16 vCPUs (AMD EPYC).", "PBEsol+U single point with band energies, 3 runs (16 atoms, 192 k-points, spin-polarised): from 8 s (bands at 31 k-points) to 17 s (bands at 122 k-points) on 16 vCPUs (AMD EPYC), summing to 35 s.", "PBEsol+U DFPT permittivity and Born charges with their ground state (16 atoms, 90 k-points, 144-point k-mesh for the field's response in a reduced basis, spin-polarised): 1.7 min on one H100 GPU.", "phono3py and FourPhonon, phonon Boltzmann transport with three-phonon scattering and randomly sampled four-phonon processes, after a fit of force constants to given forces (4 atoms, 3,249 three-phonon q-points): 2.4 min on 16 vCPUs (AMD EPYC).", "Together these used 3.9 vCPU-hours and 2.0 min of an H100."]}}